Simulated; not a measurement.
{"formula": "Mg3AuIn", "space_group": "Pm-3m", "property": "relaxed structure and formation energy", "method": {"name": "r²SCAN", "program": "our DFT code", "known_error": "On alloys and other crystals with few anions or none in our tests, it missed measured formation enthalpies by 0.05 eV per atom and volumes by 1.5% on average. Its competing phases and elements may have used any of our builds. Put on one zero, their energies agreed within 0.13 meV per atom in nine of ten, but about one magnetic run in fifty ended in another state."}, "notes": ["A learned potential took the relaxation's first steps, and DFT finished it. No distortion of lower symmetry was looked for, except any that an order of spins or orbitals brings, so the crystal may be unstable against one.", "The values with spin–orbit coupling rest on a further run, with no atom moved. All the others leave it out. In our tests on six compounds, our DFT code and VASP differed by 0.01 eV per atom on average in the coupling's effect on the formation energy.", "The hull is built from a list of measured and predicted phases of these elements, in the same method. Most of those were relaxed by a learned potential and then loosely by DFT, which in a few left the potential's cell as it was.", "In our tests the cohesive energies of 22 transition metals missed by 0.4 eV per atom on average, and a compound carries its elements' errors in proportion.", "The states at the Fermi level are averaged over about 0.1 eV.", "A label such as Mg1 counts that element's sites, in the structure's order.", "The formation energy is relative to hcp Mg, fcc Au and tetragonal In.", "Our list of phases has no other structure of this formula, so none was compared."], "values": {"formation_energy_eV_per_atom": -0.322, "energy_above_hull_meV_per_atom": 39, "cohesive_energy_eV_per_atom": 2.51, "band_gap_eV": 0.0, "states_at_fermi_level_per_eV_per_atom": 0.28, "unenhanced_sommerfeld_coefficient_mJ_per_K2_per_mol_of_atoms": 0.65, "density_g_per_cm3": 6.23, "volume_Å3_per_atom": 20.51, "magnetic_order": "none", "formation_energy_with_spin_orbit_eV_per_atom": -0.335, "band_gap_with_spin_orbit_eV": 0.0, "states_at_fermi_level_with_spin_orbit_per_eV_per_atom": 0.28, "dimensions_of_bonding": 3, "is_polar": false, "nearest_neighbours_Å": {"Mg–Au": 2.85, "Mg–In": 3.02, "Mg–Mg": 3.08}, "neighbours": {"Mg1": "8 Mg at 3.18 Å and 6 In at 3.38 Å", "Mg2": "3 Au at 2.85 Å, 3 In at 3.02 Å and 4 Mg (3 at 3.08 and 1 at 3.18 Å)", "Au": "8 Mg at 2.85 Å and 4 In at 3.38 Å [distorted cuboctahedron]", "In": "10 Mg (8 at 3.02 and 2 at 3.38 Å) and 4 Au at 3.38 Å"}, "lowest_mixture_of_other_formulas": [{"formula": "Mg2Au", "space_group": "Pnma", "share_of_atoms": 0.6, "formation_energy_eV_per_atom": -0.512}, {"formula": "MgIn", "space_group": "P4/mmm", "share_of_atoms": 0.4, "formation_energy_eV_per_atom": -0.136, "structure_is_from": "the Materials Project"}], "energy_above_that_mixture_meV_per_atom": 39}, "structure": {"cell": {"a": 6.751}, "sites": [["Mg", "1a", 0, 0, 0], ["Mg", "8g", 0.2718, 0.2718, 0.2718], ["Au", "3c", 0, 0.5, 0.5], ["In", "3d", 0.5, 0, 0]], "relaxed_in": "r²SCAN", "before_relaxation": {"source": "a calculated one from the Alexandria database", "space_group": "Pm-3m", "cell": {"a": 6.821}, "sites": [["Mg", "1a", 0, 0, 0], ["Mg", "8g", 0.2722, 0.2722, 0.2722], ["Au", "3c", 0, 0.5, 0.5], ["In", "3d", 0.5, 0, 0]]}}, "notes_on_the_results": {"notes": ["No moments survive from a start with parallel spins.", "Its electrons could fill whole bands, but these overlap the next by at least 1.90 eV."]}, "run_times": {"relaxation_and_ground_state": ["The learned potential PET-MAD, first guess at the structure, which DFT may not use (15 atoms): 13 s on 4 vCPUs (Intel Xeon).", "Our DFT code, r²SCAN single point, 4 runs (15 atoms): from 12 s (108 k-points, light settings) to 28 s (500 k-points) on 4 vCPUs (Intel Xeon), summing to 87 s.", "Our DFT code, r²SCAN relaxation (15 atoms, 128 k-points, 4 steps): 4 s on 16 vCPUs (AMD EPYC).", "Our DFT code, r²SCAN single point with band energies (15 atoms, 128 k-points, bands at 48 k-points): 11 s on 16 vCPUs (Intel Xeon).", "Our DFT code, r²SCAN single point with density of states (15 atoms, 54 k-points, 432-point k-mesh for the density of states): 27 s on 4 vCPUs (Intel Xeon).", "Our DFT code, r²SCAN+SOC single point with density of states (15 atoms, 54 k-points, 432-point k-mesh for the density of states): 19 s on 16 vCPUs (Intel Xeon).", "Together these used 18 vCPU-minutes."]}}